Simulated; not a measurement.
{"formula": "La4SiSeS2", "space_group": "P2/m", "property": "orbital make-up of the electronic states", "method": {"name": "r²SCAN+rVV10, with Löwdin's projections of the states", "program": "our DFT code", "known_error": "In our tests on 61 crystals, our DFT code and VASP agreed within 0.05 eV on a centre and 1 point on a share nine times in ten, but another choice of orbitals often changes a share by 10 to 60% of itself, and typically moves a centre by 0.1 eV, or by 0.3 for an early metal's d and 0.7 for a metal's p."}, "notes": ["Our DFT code projects the states on free atoms' orbitals, made orthogonal by Löwdin's method, and our own script averages over energy, so counts and shares are approximate.", "A shell's centre is the mean energy of the middle 80% of its filled states, over all its element's atoms, and its marks are the means around their 10% and 90% points. Its count includes its share of the bonds, so a formally empty shell has one too.", "Energies are from the Fermi level, and states are counted down to −12 eV, or −17 for La 5d, Si 3p, Se 4p and S 3p. A shell may have gaps between its marks, so its centre is a mean and needn't be a level. Weight in a distant band can pull a mark far out, and the centre too.", "Densities of states are of both spins, and are converged to about 5%, except beside narrow peaks and in dips. Those at the Fermi level are averaged over about 0.1 eV, so beside a steep edge they take in its tail.", "The rest of the states lies in shells that aren't named, such as most elements' outer s, or in no orbital, as between the atoms. Most metals' empty p shells aren't projected on, so their neighbours' counts and shares take in part of that weight.", "The d shell of La is wide enough to take in part of the neighbours' states, so its weight in the filled states and at the Fermi level can be too high.", "The f shell of La is empty in the free atom, so its count is mixed in from other states, and its weight in the filled states and at the Fermi level depends much on the projection.", "These states are calculated without spin–orbit coupling, which would split Se 4p."], "values": {"filled_shells": {"La 5d": {"electrons_per_atom": 2.0, "centre_eV": null, "lower_mark_eV": null, "upper_mark_eV": -0.4}, "La 4f": {"electrons_per_atom": 0.2, "centre_eV": -2.24, "lower_mark_eV": -4.6, "upper_mark_eV": -0.2}, "Si 3p": {"electrons_per_atom": 3.0, "centre_eV": -1.42, "lower_mark_eV": -1.9, "upper_mark_eV": -0.9}, "Se 4p": {"electrons_per_atom": 4.5, "centre_eV": -4.11, "lower_mark_eV": -5.0, "upper_mark_eV": -3.6}, "S 3p": {"electrons_per_atom": 4.6, "centre_eV": -4.37, "lower_mark_eV": -5.0, "upper_mark_eV": -3.7}}, "states_at_the_fermi_level_per_eV_per_atom": 0.38, "mean_states_per_eV_per_atom_in_ranges_from_the_fermi_level": {"−1.5 to 0 eV": 0.48, "−0.3 to 0 eV": 0.37, "0 to 0.3 eV": 0.38, "0 to 1.5 eV": 0.71}, "shares_at_the_fermi_level_percent": {"La 5d": 72, "La 4f": 13, "Si 3p": 5, "S 3p": 3, "Se 4p": 2, "the rest": 5}, "states_at_the_fermi_level_per_eV_per_atom_of_its_element": {"La 5d": 0.54, "La 4f": 0.099, "Si 3p": 0.15, "Se 4p": 0.054, "S 3p": 0.052}}, "structure": {"cell": {"a": 7.338, "b": 4.266, "c": 7.409, "beta": 109.49}, "sites": [["La", "2m", 0.2555, 0, 0.759], ["La", "2n", 0.2522, 0.5, 0.2457], ["Si", "1a", 0, 0, 0], ["Se", "1f", 0, 0.5, 0.5], ["S", "1e", 0.5, 0.5, 0], ["S", "1g", 0.5, 0, 0.5]], "relaxed_in": "r²SCAN+rVV10", "starting_structure": "a calculated one from the Alexandria database"}, "ground_state": {"method": "r²SCAN+rVV10", "program": "our DFT code", "energy_above_hull_meV_per_atom": 16, "magnetic_order": "none"}, "notes_on_the_results": {"notes": ["Part of La 5d lies far down, among the s bands, which pull its lower mark down to −8.3 eV, and can pull its centre too, which comes out at −2.96 eV, so neither is given as a value.", "Within 1.5 eV of the Fermi level the density of states, per eV and atom and averaged over about 0.1 eV, is highest (1.49) at −1.45 eV. It stays above half of that from −1.68 to −1.23 eV, which reaches beyond those 1.5 eV. Within 1.5 eV of the Fermi level it is lowest (0.15) at −0.80 eV."]}, "run_times": {"this_property": ["Our DFT code, r²SCAN+rVV10 single point with density of states (8 atoms, 200 k-points, 1,600-point k-mesh for the density of states): 38 s on 16 vCPUs (AMD EPYC)."]}}